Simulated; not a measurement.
{"formula": "CuMnPdO4", "space_group": "Imma", "property": "band gap and magnetic moments under pressure", "method": {"name": "r²SCAN+U (U = 1.7 eV on Mn), from cells of slightly less and more volume with the shape and atoms relaxed, at 0 K", "program": "dft", "known_error": "In our tests of r²SCAN on nine mostly stiff crystals without moments, the gap's dE/d ln V was on average 1.0 eV from the measured one and its dE/dP 7 meV per GPa, though a soft crystal's error per GPa can be many times that, and those tests say nothing of a magnet's slopes."}, "notes": ["The remaining notes are on the crystal's structure and ground state.", "r²SCAN binds monovalent Cu in oxides too weakly against divalent Cu and the metal, by about 0.1 eV for each Cu atom in our test against measurement. So it makes Cu₂O unstable against CuO and Cu, though the real one is stable.", "In our tests on oxides, the gap in r²SCAN with a U missed measured ones by 0.5 eV on average, and was about as often too wide as too narrow.", "r²SCAN+U can choose the wrong magnetic order, or give one to a crystal that really has none."], "caution": "Some of these results are doubtful; see the notes after them.", "structure": {"cell": {"a": 5.798, "b": 6.017, "c": 8.805}, "sites": [["Cu", "4e", 0, 0.25, 0.6392], ["Mn", "4c", 0.25, 0.25, 0.25], ["Pd", "4a", 0, 0, 0], ["O", "8h", 0, 0.0299, 0.2323], ["O", "8i", 0.2368, 0.25, 0.9996]], "relaxed_in": "r²SCAN+U (U = 1.7 eV on Mn)", "starting_structure": "a calculated one from the Alexandria database"}, "values": {"gap_slope_with_pressure_meV_per_GPa": 0.2, "gap_slope_with_log_volume_eV": -0.03, "least_direct_gap_slope_with_log_volume_eV": -0.01, "log_moment_slope_with_log_volume": 0.26, "hydrostatic_bulk_modulus_GPa": 164}, "ground_state": {"method": "r²SCAN+U", "program": "dft", "energy_above_hull_meV_per_atom": 100, "band_gap_eV": 0.2, "magnetic_order": "antiferromagnetic"}, "notes_on_the_results": {"notes": ["With 1% less and more volume (steps of 0.01 in ln V), and the shape and atoms relaxed, in the same magnetic order, the pressure changes by +1.69 and −1.60 GPa, which is a bulk modulus of 164 GPa. Each 1% of volume changes a by 0.33%, b by 0.31% and c by 0.35%.", "The r²SCAN+U gap changes by 0 meV when squeezed and by 0 meV when stretched, so dE/d ln V is −0.03 eV and dE/dP is 0.2 meV per GPa.", "The least direct gap changes by 0 meV when squeezed and by 0 meV when stretched, so its dE/d ln V is −0.01 eV and its dE/dP is 0.0 meV per GPa.", "The integral of the spin density's size, which is 0.62 μB per atom, changes by −0.26% when squeezed and by +0.25% when stretched, so d ln m/d ln V is 0.26.", "A slope of under 1 eV in the volume is within the method's error, so even its sign is unsure."]}, "run_times": {"this_property": ["r²SCAN+U relaxation in a fixed cell, 6 runs (14 atoms, 245 k-points, spin-polarised): from 16 s (1 step) to 40 s (5 steps) on 16 vCPUs (AMD EPYC), summing to 2.8 min.", "r²SCAN+U single point with band energies, 3 runs (14 atoms, 245 k-points, bands at 244 k-points, spin-polarised): 28 to 29 s each on 16 vCPUs (AMD EPYC), summing to 86 s.", "Together these used 68 vCPU-minutes."]}}